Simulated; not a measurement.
{"formula": "RbUO3Cl", "space_group": "P2_1/m", "property": "refractive index and optical absorption", "method": {"name": "r²SCAN with spin–orbit coupling, by independent particles, with the shift that would give HSE06's gap without the coupling, and without excitons, local fields or phonons", "program": "dft", "known_error": "In our tests it missed 15 measured gaps of compounds of Tl, Pb or Bi by 0.4 eV on average, mostly too low, and eight refractive indices were 4% too high."}, "notes": ["Each transition is smeared by 0.1 eV, which limits how well an onset is placed.", "The onsets share the error of HSE06's gap.", "The remaining notes are on the crystal's structure and ground state.", "Where empty 5f levels set the gap, that in r²SCAN can be far narrower than a hybrid functional's, and we haven't tested it against measurement.", "With spin–orbit coupling a gap in r²SCAN is usually too narrow, so it needn't be nearer the real one than the gap without."], "caution": "Some of these results are doubtful; see the notes after them.", "values": {"refractive_index_at_long_wavelengths": 1.81, "electronic_permittivity": 3.29, "refractive_index_at_589_nm": 1.86, "refractive_index_at_589_nm_by_polarisation": {"perpendicular to the ab plane": 1.82, "along a": 1.84, "along b": 1.93}, "birefringence_at_long_wavelengths": 0.09, "birefringence_at_589_nm": 0.111, "abbe_number": 21, "onset_of_direct_absorption_at_1_per_μm_eV": 3.39, "onset_above_band_gap_eV": 0.02, "onset_of_direct_absorption_at_10_per_μm_eV": 3.82, "direct_absorption_at_589_nm_per_μm": 0, "efficiency_of_an_ideal_solar_cell_0.5_μm_thick_by_direct_absorption_percent": 1.5}, "structure": {"cell": {"a": 7.4, "b": 4.121, "c": 8.642, "beta": 104.7}, "sites": [["Rb", "2e", 0.1429, 0.25, 0.249], ["U", "2e", 0.3813, 0.25, 0.8252], ["O", "2e", 0.1594, 0.25, 0.8821], ["O", "2e", 0.5517, 0.25, 0.0845], ["O", "2e", 0.5918, 0.25, 0.7542], ["Cl", "2e", 0.78, 0.25, 0.4196]], "relaxed_in": "r²SCAN", "starting_structure": "a measured one from the Crystallography Open Database"}, "ground_state": {"method": "r²SCAN", "program": "dft", "energy_above_hull_meV_per_atom": 0, "magnetic_order": "none"}, "notes_on_the_results": {"notes": ["Every transition is moved up by 1.72 eV, which without the coupling would make the least direct gap 3.82 eV, as in HSE06. The coupling narrows r²SCAN's least direct gap by 0.44 eV, to 1.66 eV, which the shift makes 3.38 eV. It narrows r²SCAN's band gap by 0.45 eV, and the same change turns the 3.81 eV in HSE06 into 3.37 eV.", "Some polarisation reaches 1 per μm at 3.38 eV, and at 4.86 eV all of them do, a spread of 1.48 eV. The first polarisation lies at 32° from c and the last at 20° from a, 88° apart.", "Up to 10 eV, the mean ε₂, smoothed, has peaks of 1.8 at 4.0 eV, 2.0 at 5.4 eV, 2.3 at 9.0 eV and 1.8 at 9.7 eV.", "Without the coupling, by the same functional and shift, absorption would reach 1 per μm at 3.87 eV, which is 0.06 eV above its band gap of 3.81 eV; the spread between polarisations would be 1.62 eV; the index at 589 nm would be 1.86; the Abbe number would be 23.1; a film's efficiency would be 0.1%.", "With an empty 5f shell, the real absorption can begin far under HSE06's gap. UO₃'s begins about 1 eV under it (Wei et al., Chem. Sci. 16, 6744, 2025), and uranyl salts absorb from 2.5 eV (Skrodzki et al., Sci. Rep. 8, 11629, 2018), though our HSE06 gives UO₂F₂ a gap of 5.0 eV. The shift exceeds the unshifted direct gap with the coupling, so the strength of the absorption near the edge is uncertain. r²SCAN misplaces the f levels of uranium, so the transitions from or to them are unreliable.", "A uranyl group also absorbs light from about 2.5 eV (Skrodzki et al., 2018, Sci. Rep. 8, 11629), by an excitation within the group, which a band gap leaves out.", "HSE06's own gap with the coupling is 3.23 eV, where this spectrum takes 3.37."]}, "run_times": {"this_property": ["r²SCAN single point (12 atoms, 36 k-points): 12 s on 4 vCPUs (AMD EPYC).", "HSE06 single point with band energies (12 atoms, 48 k-points, bands at 4 k-points): 87 s on 16 vCPUs (AMD EPYC).", "r²SCAN+SOC single point with band energies (12 atoms, 36 k-points, with a search for the band edges over many further k-points): 2.3 min on 16 vCPUs (AMD EPYC).", "r²SCAN+SOC single point with independent-particle optics (12 atoms, 70 k-points, 1,890-point k-mesh for the optics, 146 empty bands): 23 min on 32 vCPUs (AMD EPYC).", "r²SCAN single point with independent-particle optics (12 atoms, 70 k-points, 1,890-point k-mesh for the optics, 73 empty bands): 2.3 min on 16 vCPUs (AMD EPYC).", "r²SCAN single point with independent-particle optics (12 atoms, 72 k-points, 73 empty bands): 5.3 min on 4 vCPUs (AMD EPYC).", "Together these used 14 vCPU-hours."]}}